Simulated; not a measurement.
{"property": "hyperfine couplings of a paramagnetic defect, as ESR and ENDOR would see them", "host": "wurtzite GaN", "formula": "GaN", "defect": "Mn on a site of Ga next to a vacancy of Ga", "symbol": "Mn_Ga–v_Ga", "charge": -1, "spin_S": "1", "method": "Every coupling is calculated by DFT, and not measured, in the plane-wave PAW program VASP 6.6.1 (a patched build), with the tensors as in Szász, Hornos, Marsman and Gali (Phys. Rev. B 88, 075202). Each is under its method's name: the screened hybrid HSE06; DD-PBE0, an unscreened hybrid with a share of 1/ε∞ = 0.184 of exact exchange (with ε∞ from r²SCAN in our DFT code); the meta-GGA r²SCAN; or the GGA PBEsol. With less exact exchange a trapped carrier tends to spread further. The cell has 156 sites, on r²SCAN's lattice from our DFT code, with the Γ point alone, a cutoff of 405 eV and the PAW files Ga_d_GW, Mn_pv and N. The starting structure and the spin came from an earlier search over sites, shapes and spins, in r²SCAN and HSE06 in our DFT code. HSE06 relaxed it at that spin, aiming at forces under 0.05 eV/Å. Each method was then made self-consistent at that one structure and spin, from HSE06's orbitals. To show the one k-point's error, which is probably smaller in the hybrids, PBEsol was also run on a 2×2×2 Monkhorst–Pack mesh. The contact term includes VASP's perturbative term for the core's polarisation at Mn and N, which VASP finds with a GGA's potential in every method. It leaves out the frozen core's polarisation at Ga. No zero-field splitting is given, since this method can't give one for spins on heavier atoms or on separate anions. The calculation is scalar-relativistic, with no spin–orbit coupling, and so has no g shift and no orbital term. It has no vibrations either. Nuclear spins, moments and abundances are from EasySpin's table, after Stone (IAEA INDC(NDS)-0658 and 0650).", "lab_check": "For transition-metal guests' own nuclei, the method missed its check against 28 measured couplings: HSE06's median error in a coupling's size was 39%, with 8 within 30%. DD-PBE0's was 39%, r²SCAN's 51% and PBEsol's 48%. Even the 16 d³ and d⁵ ions of V to Fe, which have little orbital moment, were all too small in size in HSE06, by 30 to 57%. The 5 d⁷ and d⁸ ions of Co, Ni and Cu, whose orbital term is left out, were all too large, by 15 to 216%. For nuclei other than transition-metal guests' own, the method passed its check against 73 measured couplings of 45 centres: HSE06's median error in a coupling's size was 7%, with 65 within 30%. DD-PBE0's was 7%, r²SCAN's 10% and PBEsol's 19%. HSE06's median error in 16 measured quadrupole couplings' sizes was 8%, and 58 of 71 centres had the point group of their source's model. Signs weren't checked, and many of the measured values were read from abstracts or from others' tables. Another 8 measured centres have no finished calculation.", "known_error": "In tests in HSE06 on a few centres, the largest coupling of the atom with the most spin changed by up to 7% in a cell twice as large (5 centres, in SiC, AlN, Si₃N₄ and HfO₂), by up to 3% with a higher cutoff and finer grids (9 centres), and by under 1% when relaxed further (10). In the first two of those tests, weaker couplings changed by up to 11% and 6%. All of those were at the Γ point. For five more centres in smaller cells of InGaZnO₄, In₂O₃ and ZnO, three of them at a mean-value point, the higher cutoff and finer grids changed none by over 4%. In narrower gaps the spin reaches further, and the errors are larger: for Se⁺ in Si, in PBEsol, 512 sites on a mesh changed the nearest Si's coupling by about 20%, and a weaker one by over a factor of two. Each PAW file was tested on a few small radicals or free ions, against all-electron X2C in PySCF in the same functional, with the coupling's operator by our own code. Each isotope below has VASP's error in a for the worst test with s-like spin, and for the worst with pure p or d spin, whose a comes from polarisation alone, where there was such a test. Those errors are percentages of the all-electron HSE06 value, and a positive one lies on the side away from zero. With p or d spin, much of r²SCAN's and PBEsol's difference from HSE06 in a is this error in the core's treatment, so b and the atoms' spins compare the functionals more fairly. The field gradients weren't tested in that way. Quadrupole couplings of B, Zn, Ga, Ge and In may be somewhat off. Searching 61 defects again, with three times the random moves, found a lower state at 7 of their 183 stable charges (4%).", "definitions": "Couplings are for H = S·A·I, with the state's whole spin S, and include the sign of the isotope's magnetic moment. The isotropic part a is the contact term. The axial part b is half of the dipolar principal value of largest size, so an axial tensor has a + 2b along its axis and a − b across it. At g = 2, 28.0 MHz splits a line by 1 mT. Vzz is the electric field gradient's principal value of largest size, and η is |Vxx − Vyy|/|Vzz|. In the methods other than HSE06, b and Vzz are from the principal values whose axes lie nearest to HSE06's. An atom's spin is the net spin, in electrons, of all the space that is nearer to it than to any other atom, so a vacancy's is shared among its neighbours. The parts by angular momentum are those within its PAW sphere, which misses much of a diffuse orbital and can take in some of a neighbour's. Places are in Å from the defect's middle. They and the axes are in the Cartesian frame of the primitive cell below. A small v is a vacancy.", "notes": ["Another state, with Sz = 2, was relaxed too, and in HSE06 lies 0.01 eV below this one, which is too close to tell which is the ground state. That one has opposed spins, and so is a mixture of spin states, whose own energies usually lie further apart.", "In HSE06 the opposed spins add to -1.38, with up to -0.84 on one atom. If that is a further unpaired electron, and not just polarisation, one determinant isn't a pure spin state, and these couplings lack the projection on to one, which can change them by a third or more.", "In PBEsol a level is partly filled, or a filled one lies above an empty one, so there the state isn't a gapped ground state at this spin.", "Spin lies in the d shell of Mn. Except in high-spin d⁵ and octahedral d³, the missing orbital term can change its couplings by up to a factor of three, or even their sign."], "structure_in_HSE06": {"in_words": "One Mn lies on a 4-fold site of Ga, with 4 N at 1.72 to 1.99 Å. A 4-fold site of Ga is empty, 3.14 Å from the Mn.", "atoms_as_element_x_y_z_spin": ["Mn -0.79 0.46 -1.28 3.20", "N -1.06 0.61 0.42 -0.33", "N 0.76 -0.44 -1.93 -0.03", "N -2.40 -0.49 -1.94 0.05", "N -0.78 2.33 -1.94 0.05", "N 0.78 -2.42 0.63 -0.03", "N 2.49 0.54 0.63 -0.03", "N 0.79 -0.46 3.49 -0.84"]}, "spin_on_all_atoms_by_element": {"HSE06": {"Ga": 0.12, "Mn": 3.2, "N": -1.32}, "DD-PBE0": {"Ga": 0.12, "Mn": 3.06, "N": -1.19}, "r²SCAN": {"Ga": 0.14, "Mn": 2.98, "N": -1.12}, "PBEsol": {"Ga": 0.12, "Mn": 2.54, "N": -0.66}, "PBEsol on the mesh": {"Ga": 0.12, "Mn": 2.54, "N": -0.66}}, "isotopes": {"⁵⁵Mn": {"I": "5/2", "γ/2π_MHz/T": 10.529, "Q_barn": 0.33, "natural_abundance_percent": 100.0, "tests_on_radicals": {"with pure d spin": {"all_electron_a_in_HSE06_MHz": -291, "VASP's_error_percent": {"HSE06": -9, "r²SCAN": 13, "PBEsol": 0}}}}, "⁶⁹Ga": {"I": "3/2", "γ/2π_MHz/T": 10.248, "Q_barn": 0.171, "natural_abundance_percent": 60.108, "tests_on_radicals": {"with s-like spin": {"all_electron_a_in_HSE06_MHz": 1783, "VASP's_error_percent": {"HSE06": -1, "r²SCAN": -3, "PBEsol": 0}}, "with pure p spin": {"all_electron_a_in_HSE06_MHz": -310, "VASP's_error_percent": {"HSE06": 22, "r²SCAN": 31, "PBEsol": 5}}, "VASP's_error_in_b_in_HSE06_percent": -2}}, "¹⁴N": {"I": "1", "γ/2π_MHz/T": 3.078, "Q_barn": 0.02044, "natural_abundance_percent": 99.632, "tests_on_radicals": {"with s-like spin": {"all_electron_a_in_HSE06_MHz": 127, "VASP's_error_percent": {"HSE06": 2, "r²SCAN": 13, "PBEsol": 5}}, "with pure p spin": {"all_electron_a_in_HSE06_MHz": 26.2, "VASP's_error_percent": {"HSE06": 6, "r²SCAN": 67, "PBEsol": 22}}, "VASP's_error_in_b_in_HSE06_percent": 3}}}, "about_the_shells": "No symmetry was imposed on the runs. The approximate point group has those of the crystal's operations that keep the nearby atoms within 0.07 Å (0.2 Å in a flexible network, if its bonds match), and the main spins and their couplings within 15%, in HSE06 or on a mesh if one was run. Spins and tensors are averaged over it, since the supercell and its k-point often have less symmetry than the defect. Where they split like nuclei by more than that, the group found is too low. A shell is the nuclei of one element that lie about as far from the defect's middle and whose principal values match within about 5% of the largest, by symmetry or by chance. Its values are their mean, and its place, neighbours and axis are those of one of them. Only the defect's own atoms, those with the most spin and the most strongly coupled are given, and none that lies nearly as close to the defect's image in the next cell. The values are for one frozen structure, whose spin can be gathered on fewer atoms than ESR finds. A real centre that hops or tunnels between like distortions shows their average, and one on another of the host's sites may differ.", "approximate_point_group": "Cs", "shells": [{"nucleus": "⁵⁵Mn", "count": 1, "role": "the defect's own and the one with the most spin in HSE06", "place_Å": "-0.79 0.46 -1.28", "neighbours": "4 N at 1.72 to 1.99 Å", "spin_on_each_atom": {"HSE06": 3.198, "DD-PBE0": 3.065, "r²SCAN": 2.982, "PBEsol": 2.542, "PBEsol on the mesh": 2.541}, "spin_in_its_sphere_in_HSE06": {"s": 0.021, "p": 0.035, "d": 3.076}, "isotropic_a_MHz": {"HSE06": -151, "DD-PBE0": -149, "r²SCAN": -108, "PBEsol": -116, "PBEsol on the mesh": -116}, "core's_part_of_a_in_HSE06_MHz": -391, "axial_b_MHz": {"HSE06": -79.3, "DD-PBE0": -79.9, "r²SCAN": -75.8, "PBEsol": -64.0, "PBEsol on the mesh": -65.0}, "principal_values_in_HSE06_MHz": [-310, -109, -34.9], "axis_of_b_in_HSE06": "-0.34 0.20 0.92", "quadrupole_coupling_eQVzz/h_MHz": {"HSE06": 74.8, "DD-PBE0": 69.9, "r²SCAN": 62.1, "PBEsol": 42.5, "PBEsol on the mesh": 44.2}, "η_in_HSE06": 0.42}, {"nucleus": "⁶⁹Ga", "count": 2, "place_Å": "-0.78 2.35 1.24", "from_the_nearest_atom_with_the_most_spin_Å": 3.15, "neighbours": "4 N at 1.92 to 1.96 Å", "spin_on_each_atom": {"HSE06": 0.014, "DD-PBE0": 0.014, "r²SCAN": 0.017, "PBEsol": 0.016, "PBEsol on the mesh": 0.016}, "spin_in_its_sphere_in_HSE06": {"s": 0.008, "p": 0.013, "d": -0.003}, "isotropic_a_MHz": {"HSE06": 71.1, "DD-PBE0": 69.9, "r²SCAN": 81.8, "PBEsol": 64.9, "PBEsol on the mesh": 66.5}, "axial_b_MHz": {"HSE06": 3.33, "DD-PBE0": 3.61, "r²SCAN": 3.94, "PBEsol": 3.98, "PBEsol on the mesh": 3.92}, "principal_values_in_HSE06_MHz": [77.8, 67.9, 67.7], "axis_of_b_in_HSE06": "-0.07 0.83 0.55", "quadrupole_coupling_eQVzz/h_MHz": {"HSE06": -12.6, "DD-PBE0": -12.4, "r²SCAN": -12.1, "PBEsol": -12.5, "PBEsol on the mesh": -12.5}, "η_in_HSE06": 0.96}, {"nucleus": "¹⁴N", "count": 1, "place_Å": "0.79 -0.46 3.49", "from_the_nearest_atom_with_the_most_spin_Å": 5.11, "neighbours": "3 Ga at 1.92 to 1.93 Å", "spin_on_each_atom": {"HSE06": -0.836, "DD-PBE0": -0.8, "r²SCAN": -0.766, "PBEsol": -0.458, "PBEsol on the mesh": -0.46}, "spin_in_its_sphere_in_HSE06": {"s": -0.024, "p": -0.536}, "isotropic_a_MHz": {"HSE06": -18.6, "DD-PBE0": -16.9, "r²SCAN": -29.5, "PBEsol": -8.71, "PBEsol on the mesh": -8.6}, "core's_part_of_a_in_HSE06_MHz": 19.5, "axial_b_MHz": {"HSE06": -19.1, "DD-PBE0": -18.4, "r²SCAN": -17.9, "PBEsol": -10.2, "PBEsol on the mesh": -10.3}, "principal_values_in_HSE06_MHz": [-56.7, 0.54, 0.52], "axis_of_b_in_HSE06": "-0.01 0.01 1.00", "quadrupole_coupling_eQVzz/h_MHz": {"HSE06": 4.09, "DD-PBE0": 3.82, "r²SCAN": 3.47, "PBEsol": 0.74, "PBEsol on the mesh": 0.76}, "η_in_HSE06": 0.02}, {"nucleus": "⁶⁹Ga", "count": 1, "place_Å": "-0.84 0.49 3.86", "from_the_nearest_atom_with_the_most_spin_Å": 5.14, "neighbours": "4 N at 1.92 to 1.96 Å", "spin_on_each_atom": {"HSE06": 0.004, "DD-PBE0": 0.003, "r²SCAN": 0.005, "PBEsol": 0.0, "PBEsol on the mesh": 0.0}, "spin_in_its_sphere_in_HSE06": {"s": 0.006, "p": 0.011, "d": -0.009}, "isotropic_a_MHz": {"HSE06": 48.8, "DD-PBE0": 45.8, "r²SCAN": 47.8, "PBEsol": 27.2, "PBEsol on the mesh": 28.3}, "axial_b_MHz": {"HSE06": -0.55, "DD-PBE0": -0.5, "r²SCAN": -0.45, "PBEsol": -0.44, "PBEsol on the mesh": -0.42}, "principal_values_in_HSE06_MHz": [49.4, 49.3, 47.7], "axis_of_b_in_HSE06": "0.67 -0.39 0.63", "quadrupole_coupling_eQVzz/h_MHz": {"HSE06": 11.6, "DD-PBE0": 11.5, "r²SCAN": 11.2, "PBEsol": 9.77, "PBEsol on the mesh": 9.92}, "η_in_HSE06": 0.25}, {"nucleus": "⁶⁹Ga", "count": 2, "place_Å": "2.43 0.49 3.85", "from_the_nearest_atom_with_the_most_spin_Å": 6.05, "neighbours": "4 N at 1.93 to 1.98 Å", "spin_on_each_atom": {"HSE06": 0.006, "DD-PBE0": 0.005, "r²SCAN": 0.007, "PBEsol": 0.002, "PBEsol on the mesh": 0.002}, "spin_in_its_sphere_in_HSE06": {"s": 0.005, "p": 0.011, "d": -0.008}, "isotropic_a_MHz": {"HSE06": 47.6, "DD-PBE0": 44.8, "r²SCAN": 46.6, "PBEsol": 27.4, "PBEsol on the mesh": 28.3}, "axial_b_MHz": {"HSE06": -0.45, "DD-PBE0": -0.38, "r²SCAN": -0.45, "PBEsol": -0.37, "PBEsol on the mesh": -0.36}, "principal_values_in_HSE06_MHz": [48.4, 47.7, 46.7], "axis_of_b_in_HSE06": "-0.50 -0.23 0.83", "quadrupole_coupling_eQVzz/h_MHz": {"HSE06": 16.5, "DD-PBE0": 16.4, "r²SCAN": 16.1, "PBEsol": 15.0, "PBEsol on the mesh": 15.1}, "η_in_HSE06": 0.19}, {"nucleus": "⁶⁹Ga", "count": 2, "place_Å": "2.38 0.47 -1.23", "from_the_nearest_atom_with_the_most_spin_Å": 3.16, "neighbours": "4 N at 1.86 to 1.98 Å", "spin_on_each_atom": {"HSE06": 0.009, "DD-PBE0": 0.009, "r²SCAN": 0.01, "PBEsol": 0.009, "PBEsol on the mesh": 0.009}, "spin_in_its_sphere_in_HSE06": {"s": 0.004, "p": 0.006}, "isotropic_a_MHz": {"HSE06": 34.4, "DD-PBE0": 35.5, "r²SCAN": 42.6, "PBEsol": 36.3, "PBEsol on the mesh": 37.5}, "axial_b_MHz": {"HSE06": 2.04, "DD-PBE0": 2.08, "r²SCAN": 2.05, "PBEsol": 2.06, "PBEsol on the mesh": 2.06}, "principal_values_in_HSE06_MHz": [38.5, 33.0, 31.7], "axis_of_b_in_HSE06": "0.89 0.33 0.31", "quadrupole_coupling_eQVzz/h_MHz": {"HSE06": -28.7, "DD-PBE0": -28.3, "r²SCAN": -27.4, "PBEsol": -27.7, "PBEsol on the mesh": -27.6}, "η_in_HSE06": 0.05}, {"nucleus": "⁶⁹Ga", "count": 2, "place_Å": "0.81 3.24 -1.32", "from_the_nearest_atom_with_the_most_spin_Å": 3.21, "neighbours": "4 N at 1.93 to 1.95 Å", "spin_on_each_atom": {"HSE06": 0.011, "DD-PBE0": 0.012, "r²SCAN": 0.013, "PBEsol": 0.013, "PBEsol on the mesh": 0.013}, "spin_in_its_sphere_in_HSE06": {"s": 0.003, "p": 0.005, "d": 0.003}, "isotropic_a_MHz": {"HSE06": 25.4, "DD-PBE0": 27.0, "r²SCAN": 30.8, "PBEsol": 31.9, "PBEsol on the mesh": 34.4}, "axial_b_MHz": {"HSE06": 2.05, "DD-PBE0": 2.15, "r²SCAN": 2.23, "PBEsol": 2.23, "PBEsol on the mesh": 2.23}, "principal_values_in_HSE06_MHz": [29.5, 24.3, 22.4], "axis_of_b_in_HSE06": "0.81 0.46 0.36", "quadrupole_coupling_eQVzz/h_MHz": {"HSE06": -4.41, "DD-PBE0": -4.37, "r²SCAN": -4.34, "PBEsol": -5.07, "PBEsol on the mesh": -5.01}, "η_in_HSE06": 0.45}, {"nucleus": "¹⁴N", "count": 1, "place_Å": "-1.06 0.61 0.42", "from_the_nearest_atom_with_the_most_spin_Å": 1.72, "neighbours": "1 Mn at 1.72 Å and 2 Ga at 1.94 Å", "spin_on_each_atom": {"HSE06": -0.334, "DD-PBE0": -0.25, "r²SCAN": -0.2, "PBEsol": -0.078, "PBEsol on the mesh": -0.08}, "spin_in_its_sphere_in_HSE06": {"s": -0.015, "p": -0.253}, "isotropic_a_MHz": {"HSE06": -13.9, "DD-PBE0": -10.8, "r²SCAN": -10.7, "PBEsol": -4.86, "PBEsol on the mesh": -5.02}, "core's_part_of_a_in_HSE06_MHz": 9.27, "axial_b_MHz": {"HSE06": -5.69, "DD-PBE0": -4.43, "r²SCAN": -3.6, "PBEsol": -1.88, "PBEsol on the mesh": -1.88}, "principal_values_in_HSE06_MHz": [-25.2, -13.4, -2.91], "quadrupole_coupling_eQVzz/h_MHz": {"HSE06": -1.11, "DD-PBE0": -0.91, "r²SCAN": -0.71, "PBEsol": -0.4, "PBEsol on the mesh": -0.4}, "η_in_HSE06": 0.81}], "agreement_between_methods": {"about": "Each is against HSE06. The overlap is 1 − Σ|s − s′|/Σ(|s| + |s′|) over all atoms, and is 1 where their spins are the same. The counts and the mean are over the shells above that have a principal value of 5 MHz or more in HSE06, and the mean is of the changes' sizes, in the principal value whose axis lies nearest to that of HSE06's largest.", "DD-PBE0": {"overlap_of_the_atoms'_spins": 0.97, "shells_with_the_same_sign_of_a": "8 of 8", "same_strongest_shell": true, "mean_change_in_the_largest_principal_value_percent": 6}, "r²SCAN": {"overlap_of_the_atoms'_spins": 0.94, "shells_with_the_same_sign_of_a": "8 of 8", "same_strongest_shell": true, "mean_change_in_the_largest_principal_value_percent": 15}, "PBEsol": {"overlap_of_the_atoms'_spins": 0.82, "shells_with_the_same_sign_of_a": "8 of 8", "same_strongest_shell": true, "mean_change_in_the_largest_principal_value_percent": 32}}, "host_crystal": {"space_group": "P6_3mc", "primitive_cell_Å": ["3.1839 0.0000 0.0000", "-1.5920 2.7574 0.0000", "0.0000 0.0000 5.1846"], "supercell_matrix": [[3, -1, 1], [-2, -3, 2], [1, -2, -2]], "nearest_image_Å": 12.6}, "run_times": ["a rough start in PBEsol or PBEsol+U, an HSE06 relaxation, and the couplings in HSE06 and then in the three other methods, and in PBEsol on a mesh, in VASP (155 atoms): 36,553 s on 32 vCPUs (Intel Xeon).", "a rough start in PBEsol or PBEsol+U and an HSE06 relaxation of the other state, in VASP (155 atoms): 17,065 s on 32 vCPUs (Intel Xeon)."]}